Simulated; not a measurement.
{"formula": "LaY3Au4", "space_group": "R-3m", "property": "Mössbauer parameters", "of": {"nucleus": "197Au"}, "method": {"name": "r²SCAN", "program": "dft", "known_error": "Those of linear gold(I) were 11 to 38% too small, and those of square-planar gold(III) up to 1.9 mm/s off, most of all where the measured one is near zero."}, "notes": ["Spin–orbit coupling is left out, which can move the gradients at and beside Au. In our tests it moved some heavy elements' by next to nothing, and Bi's in Bi₂Se₃ by over half.", "The line was fitted to shifts from −1.47 to +2.45 mm/s, so one outside that range may be further off."], "values": {"sites": {"Au1": {"isomer_shift_mm_per_s": null, "quadrupole_splitting_mm_per_s": 0.13, "Vzz_1e21_V_per_m2": 1.27, "asymmetry": 0, "Vzz_axis": "along c (along its bonds to La and Y)"}, "Au2": {"isomer_shift_mm_per_s": null, "quadrupole_splitting_mm_per_s": -0.17, "Vzz_1e21_V_per_m2": -1.64, "asymmetry": 0, "Vzz_axis": "along c (towards a neighbouring Y)"}}}, "structure": {"cell": {"a": 5.087, "c": 25.834}, "sites": [["La", "3a", 0, 0, 0], ["Y", "3b", 0, 0, 0.5], ["Y", "6c", 0, 0, 0.2475], ["Au", "6c", 0, 0, 0.1275], ["Au", "6c", 0, 0, 0.3846]], "relaxed_in": "r²SCAN", "starting_structure": "a calculated one from the Alexandria database"}, "ground_state": {"method": "r²SCAN", "program": "dft", "energy_above_hull_meV_per_atom": 59, "magnetic_order": "none"}, "notes_on_the_results": {"notes": ["The parameters are for atoms at rest. Velocities are for the γ ray of 77.3 keV. The splitting has the sign of eQVzz, for the ground level's tabulated quadrupole moment Q of +547 mb (Stone, IAEA, INDC(NDS)-0833, 2021). A site's number counts its element's sites in the structure's order.", "At Au1 the isomer shift comes out as +5.80 mm/s.", "At Au2 the isomer shift comes out as +6.55 mm/s.", "By Löwdin's projections in the DFT code, Au1's d orbitals hold 9.60 electrons, and dxy + dx²−y² − (dxz + dyz)/2 − dz² is 0.00, with z along the axis of Vzz; Au2's d orbitals hold 9.59 electrons, and dxy + dx²−y² − (dxz + dyz)/2 − dz² is −0.01, with z along the axis of Vzz. These counts move charge from anions to cations, so they compare only between sites with like neighbours, and to about 0.03 electron. A positive imbalance makes Vzz more positive, but uneven p orbitals, which aren't counted, often outweigh it.", "The isomer shift is against a source in Pt, from the density at the nucleus by a straight line that is fitted to the measured shifts of 12 sites. It misses those by nearly a fifth of their range, so the shift isn't given as a value."]}, "run_times": {"this_property": ["r²SCAN single point with electric field gradients (8 atoms, 2,048 k-points): 81 s on 4 vCPUs (Intel Xeon).", "r²SCAN single point with electric field gradients on a coarser k-mesh as a check (8 atoms, 1,323 k-points): 52 s on 4 vCPUs (Intel Xeon).", "r²SCAN single point (8 atoms, 500 k-points): 21 s on 4 vCPUs (AMD EPYC).", "Together these used 10 vCPU-minutes."]}}